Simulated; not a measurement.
{"formula": "Ag2BeSiS4", "space_group": "I-4", "property": "point defect", "of": {"defect": "Si on Be's site"}, "method": {"name": "r²SCAN supercell at one k-point, searched from several starting structures in PBEsol, corrected for its size, and set against HSE06's band edges", "program": "VASP 6.6.1, with our DFT code for the band edges and the permittivity, and pydefect 0.10.1 for the correction", "known_error": "This sort of defect wasn't checked systematically, but donors' levels deeper than 0.1 eV were 0.4 eV from measured ones on average, and anion vacancies' 0.6 eV; formation energies were 0.5 eV off for Schottky and Frenkel pairs, nearly all in halides, and a like calculation of neutral oxygen vacancies was 0.8 eV off."}, "notes": ["Charges from +2 to −4 were calculated, in a supercell of 48 atoms whose images lie 10.1 Å apart. There, at one mean-value k-point, away from Γ, VASP relaxed 28 defect structures with PBEsol, and then, with r²SCAN, the best at each charge that the defect held. A relaxation stops, often at its first step in the second functional, once it is predicted to gain under 4 meV more in the first or 8 meV in the second, and that gain is counted. One that runs out of steps may have up to 50 meV left. The size correction (after Kumagai and Oba) uses a static permittivity of 8.1 to 8.6 by axis.", "Only the nearest neighbours are listed, so longer bonds may be left out.", "The remaining notes are on the crystal's structure and ground state.", "r²SCAN puts Cu's and Ag's filled d levels too high, so such a compound's gap is typically 0.6 to 1.1 eV too narrow, and can close."], "caution": "Some of these results are doubtful; see the notes after them.", "values": {"stable_charges": null, "transition_levels": null, "formation_energy_with_fermi_level_at_valence_band_top_eV": null, "formation_energy_with_fermi_level_in_mid_gap_eV": null}, "structure": {"cell": {"a": 5.63, "c": 9.646}, "sites": [["Ag", "2a", 0, 0, 0], ["Ag", "2c", 0, 0.5, 0.25], ["Be", "2b", 0, 0, 0.5], ["Si", "2d", 0, 0.5, 0.75], ["S", "8g", 0.1858, 0.25, 0.6232]], "relaxed_in": "r²SCAN", "starting_structure": "a calculated one from the Alexandria database"}, "ground_state": {"method": "r²SCAN", "program": "our DFT code", "energy_above_hull_meV_per_atom": 0, "magnetic_order": "none"}, "notes_on_the_results": {"notes": ["The band edges are HSE06's, by our DFT code, 3.4 eV apart. Aligned by the mean electrostatic potential, HSE06's valence-band top lies 0.54 eV below r²SCAN's, and its conduction-band bottom 0.16 eV above r²SCAN's, whose gap is 2.68 eV with the supercell's settings. Unless it is said below, a deep level stays put while those edges move, so its depth changes by that edge's shift.", "The defect's levels aren't settled, since at a charge of −2 and −4 the whole cell rearranged. Started from the same rearrangement, the perfect supercell gains nothing that matters in PBEsol, so the rearrangement is the defect's own, and reaches too far for this cell.", "The study goes on without counting those runs of the defect, so none of the numbers below is settled. As the Fermi level rises through the gap, the defect's charge goes from +2 to 0, then −1, then −3. (+2/0) lies 1.65 eV above the valence-band top and 1.73 eV below the conduction-band bottom. It takes more than one electron at once (negative U), and there the charge +1 lies 0.43 eV higher. (0/−1) lies 3.26 eV above the valence-band top and 0.12 eV below the conduction-band bottom. (−1/−3) lies 3.33 eV above the valence-band top and 0.05 eV below the conduction-band bottom. It takes more than one electron at once, but there the charge −2 lies 0.01 eV higher, so near that a negative U isn't shown.", "At a charge of +2, it has 4 S at 2.15 Å, where Be had 4 S at 2.12 Å. At a charge of 0, it has 3 S at 2.17 to 2.28 Å and 1 Ag at 2.43 Å, where Be had 4 S at 2.12 Å (of which 1 S is now 3.65 Å away), and lies 1.5 Å off the site, and one S atom has moved 0.8 Å off its site. At a charge of −1, with one unpaired electron and 47% of the atoms' spin on one Si and one Ag, it has 2 S at 2.22 to 2.28 Å and 1 Ag at 2.38 Å, where Be had 4 S at 2.12 Å (of which 2 S are now 2.74 to 3.89 Å away), and lies 1.8 Å off the site, and one S atom has moved 0.8 Å off its site. At a charge of −3, with one unpaired electron and 55% of the atoms' spin on one Si and one S, it has 1 S at 2.16 Å, 1 Si at 2.24 Å and 2 Ag at 2.53 to 2.58 Å, where Be had 4 S at 2.12 Å (of which 3 S are now 2.89 to 3.32 Å away), and lies 1.6 Å off the site, and one S atom has moved 1.3 Å away from the defect's site.", "Formation energy, not settled: 2.28 eV with the Fermi level in mid-gap (−1.02 eV at the valence-band top and 2.06 eV at the conduction-band bottom), under the conditions of growth that favour the defect most, with chemical potentials, counted from the elements at 0 K, of −1.13 eV for Si and −1.87 eV for Be, in equilibrium with elemental Ag and solid SiS₂ from the Materials Project. Under the conditions that favour it least, it costs 0.63 eV more. Where the energy is below zero, the defect would form until it had moved the Fermi level.", "At a charge of +1 the defect can capture a hole from the valence-band top, which frees 2.08 eV. Its luminescence isn't settled, since its levels aren't, so these numbers are only for information. The atoms then move, by 7.0 amu^½ Å in mass-weighted distance, and give 1.03 eV to phonons, so the emission peaks at 1.05 eV. Of that relaxation, 0.12 eV is the correction for the cell's size, mostly for the ions' polarisation beyond it. The motion and its forces are only those within the cell. By the forces that set off that motion, the phonons' mean energy is 32 meV, and so the Huang–Rhys factor is 32. That makes the band 0.43 eV wide at half its height in the cold, and 0.58 eV at 300 K. The two states' parabolas cross 0.27 eV up, which is the classical barrier to capture without light. Any error in HSE06's gap passes into these energies. This capture is at the level (+2/+1), 2.08 eV above the valence-band top and 1.30 eV below the conduction-band bottom. That isn't among the levels above, since the state at a charge of +1 misses being stable by 0.43 eV where it comes nearest. In that state, with one unpaired electron and 70% of the atoms' spin on one Si and two S, it has 4 S at 2.22 to 2.33 Å, where Be had 4 S at 2.12 Å.", "At a charge of −2 and −4 at least one starting structure didn't settle, or rearranged the whole cell, and is left out. That near the conduction-band bottom, and at so high a charge, (−1/−3) may not lie in the gap at all, given the error of the correction for the cell's size.", "These further numbers aren't settled. States at a charge of −2 and −4 aren't counted, since the whole cell rearranged. If they are counted, then by r²SCAN's own states, at +2, +1, 0, −1, −2, −3 and −4, (0/−2) lies 0.29 eV below the conduction-band bottom, and the uncounted state at a charge of −4 misses being stable by 0.78 eV."]}, "run_times": {"this_property": ["Our DFT code, r²SCAN single point (8 atoms, 4×4×4 k-mesh): 11 s on 4 vCPUs (AMD EPYC 7R43).", "Our DFT code, HSE06 single point with band energies (8 atoms, 4×4×4 k-mesh, bands at 1 k-point): 13 s on 16 vCPUs (AMD EPYC).", "Our DFT code, r²SCAN single point with band energies (8 atoms, 5×5×5 k-mesh, bands at 4 k-points): 7 s on 4 vCPUs (Intel Xeon 6975P-C).", "Our DFT code, r²SCAN DFPT Γ-point phonons, permittivity and Born charges with their ground state (8 atoms, 5×5×5 k-mesh, further k-points of its own for the field's response): 87 s on 4 vCPUs (Intel Xeon Platinum 8488C).", "pydefect, finite-size charge corrections, 33 runs: 2 to 3 s each on 4 vCPUs, summing to 72 s.", "Its runs, timed or not, include those on the perfect crystal, and any on an element, but not those behind its hull of competing phases."]}}